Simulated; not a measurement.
{"formula": "Mo9O26", "space_group": "P2/c", "property": "electric field gradients and quadrupole couplings", "method": {"name": "r²SCAN+U (U = 2.7 eV on Mo)", "program": "dft", "known_error": "In our tests on 74 crystals, none a known magnet or with a U, 83 quadrupole couplings lay typically 10% from the measured ones, but small ones can be far off, and in four salts with nearly degenerate d orbitals Fe's Mössbauer splittings were mostly 1.6 to 3 times too large."}, "notes": ["The gradients are for atoms at rest. Vzz is the tensor's principal value of largest size. A coupling is the size of eQVzz/h, for the isotope's tabulated quadrupole moment Q (Stone, IAEA, INDC(NDS)-0833, 2021). A site's number counts its element's sites in the structure's order.", "The gradients are those of the magnetic state, whose order, uneven filling of the orbitals or slight distortion can give a site a gradient or an asymmetry that the structure's symmetry forbids. Where it makes a site's atoms differ, the largest is given. An NQR line leaves out the hyperfine field of that order, which would split it.", "The remaining notes are on the crystal's structure and ground state.", "r²SCAN+U can choose the wrong magnetic order, or give one to a crystal that really has none."], "caution": "Some of these results are doubtful; see the notes after them.", "structure": {"cell": {"a": 14.616, "b": 4.058, "c": 16.973, "beta": 95.32}, "sites": [["Mo", "2e", 0, 0.0827, 0.25], ["Mo", "4g", 0.1108, 0.0818, 0.9555], ["Mo", "4g", 0.221, 0.0858, 0.6613], ["Mo", "4g", 0.3345, 0.0872, 0.3671], ["Mo", "4g", 0.4526, 0.0916, 0.5819], ["O", "2a", 0, 0, 0], ["O", "2e", 0, 0.5007, 0.25], ["O", "4g", 0.0598, -0.0028, 0.3539], ["O", "4g", 0.1149, 0.011, 0.7059], ["O", "4g", 0.1146, 0.5007, 0.9578], ["O", "4g", 0.1728, 0.0096, 0.561], ["O", "4g", 0.2282, 0.4945, 0.164], ["O", "4g", 0.234, 0.004, 0.4181], ["O", "4g", 0.2877, 0.0132, 0.2674], ["O", "4g", 0.3396, 0.4925, 0.8711], ["O", "4g", 0.347, 0.0106, 0.623], ["O", "4g", 0.4208, 0.0024, 0.4705], ["O", "4g", 0.4538, 0.4876, 0.0777], ["O", "4g", 0.4604, 0.0111, 0.8359]], "relaxed_in": "r²SCAN+U (U = 2.7 eV on Mo)", "starting_structure": "a calculated one from the Materials Project"}, "values": {"sites": {"Mo1": {"Vzz_1e21_V_per_m2": 19.0, "asymmetry": 0.26, "isotope": "95Mo", "quadrupole_coupling_size_MHz": 10.1, "highest_NQR_line_MHz": 3.0}, "Mo2": {"Vzz_1e21_V_per_m2": 16.2, "asymmetry": 0.43, "isotope": "95Mo", "quadrupole_coupling_size_MHz": 8.62, "highest_NQR_line_MHz": 2.5}, "Mo3": {"Vzz_1e21_V_per_m2": 14.0, "asymmetry": 0.25, "isotope": "95Mo", "quadrupole_coupling_size_MHz": 7.42, "highest_NQR_line_MHz": 2.2}, "Mo4": {"Vzz_1e21_V_per_m2": 10.7, "asymmetry": 0.67, "isotope": "95Mo", "quadrupole_coupling_size_MHz": 5.69, "highest_NQR_line_MHz": 1.59}, "Mo5": {"Vzz_1e21_V_per_m2": -9.27, "asymmetry": 0.88, "isotope": "95Mo", "quadrupole_coupling_size_MHz": 4.93, "highest_NQR_line_MHz": 1.33}, "O1": {"Vzz_1e21_V_per_m2": 4.92, "asymmetry": 0.67, "Vzz_axis": "at 14° to its shortest bond (to Mo)", "isotope": "17O", "quadrupole_coupling_size_MHz": 3.05, "highest_NQR_line_MHz": 0.851}, "O2": {"Vzz_1e21_V_per_m2": -0.77, "asymmetry": 0.06, "Vzz_axis": "at 90° to its shortest bond (to Mo)", "isotope": "17O", "quadrupole_coupling_size_MHz": 0.479, "highest_NQR_line_MHz": 0.144}, "O3": {"Vzz_1e21_V_per_m2": 4.68, "asymmetry": 0.62, "Vzz_axis": "at 13° to its shortest bond (to Mo)", "isotope": "17O", "quadrupole_coupling_size_MHz": 2.9, "highest_NQR_line_MHz": 0.817}, "O4": {"Vzz_1e21_V_per_m2": 4.6, "asymmetry": 0.55, "Vzz_axis": "at 12° to its shortest bond (to Mo)", "isotope": "17O", "quadrupole_coupling_size_MHz": 2.85, "highest_NQR_line_MHz": 0.812}, "O5": {"Vzz_1e21_V_per_m2": -1.06, "asymmetry": 0.5, "Vzz_axis": "at 89° to its shortest bond (to Mo)", "isotope": "17O", "quadrupole_coupling_size_MHz": 0.656, "highest_NQR_line_MHz": 0.188}, "O6": {"Vzz_1e21_V_per_m2": 4.69, "asymmetry": 0.59, "Vzz_axis": "at 14° to its shortest bond (to Mo)", "isotope": "17O", "quadrupole_coupling_size_MHz": 2.91, "highest_NQR_line_MHz": 0.823}, "O7": {"Vzz_1e21_V_per_m2": 1.18, "asymmetry": 1.0, "isotope": "17O", "quadrupole_coupling_size_MHz": 0.733, "highest_NQR_line_MHz": 0.194}, "O8": {"Vzz_1e21_V_per_m2": 5.23, "asymmetry": 0.61, "Vzz_axis": "towards a neighbouring Mo", "isotope": "17O", "quadrupole_coupling_size_MHz": 3.24, "highest_NQR_line_MHz": 0.915}, "O9": {"Vzz_1e21_V_per_m2": 4.73, "asymmetry": 0.51, "Vzz_axis": "towards a neighbouring Mo", "isotope": "17O", "quadrupole_coupling_size_MHz": 2.93, "highest_NQR_line_MHz": 0.84}, "O10": {"Vzz_1e21_V_per_m2": -1.46, "asymmetry": 0.79, "Vzz_axis": "at 87° to its shortest bond (to Mo)", "isotope": "17O", "quadrupole_coupling_size_MHz": 0.905, "highest_NQR_line_MHz": 0.248}, "O11": {"Vzz_1e21_V_per_m2": 4.15, "asymmetry": 0.95, "Vzz_axis": "towards a neighbouring Mo", "isotope": "17O", "quadrupole_coupling_size_MHz": 2.57, "highest_NQR_line_MHz": 0.685}, "O12": {"Vzz_1e21_V_per_m2": 5.76, "asymmetry": 0.83, "Vzz_axis": "at 13° to its shortest bond (to Mo)", "isotope": "17O", "quadrupole_coupling_size_MHz": 3.56, "highest_NQR_line_MHz": 0.969}, "O13": {"Vzz_1e21_V_per_m2": -1.47, "asymmetry": 0.77, "Vzz_axis": "at 87° to its shortest bond (to Mo)", "isotope": "17O", "quadrupole_coupling_size_MHz": 0.912, "highest_NQR_line_MHz": 0.251}, "O14": {"Vzz_1e21_V_per_m2": -3.93, "asymmetry": 0.63, "Vzz_axis": "at 85° to its shortest bond (to Mo)", "isotope": "17O", "quadrupole_coupling_size_MHz": 2.43, "highest_NQR_line_MHz": 0.684}}}, "ground_state": {"method": "r²SCAN+U", "program": "dft", "energy_above_hull_meV_per_atom": 0, "magnetic_order": "ferrimagnetic", "kind_of_order_is_decided_in_this_method": false}, "notes_on_the_results": {"notes": ["By Löwdin's projections, O1's p orbital along the axis of Vzz holds 1.53 electrons, and the two across it 1.65 each on average; O12's p orbital along the axis of Vzz holds 1.56 electrons, and the two across it 1.71 each on average; O8's p orbital along the axis of Vzz holds 1.53 electrons, and the two across it 1.66 each on average. These counts move charge from anions to cations, so they compare only between sites with like neighbours, and to about 0.03 electron. In our tests an imbalance of under 0.2 electron followed the gradient poorly.", "Where the asymmetry is near 1, Vzz's sign and axis say little.", "The remaining notes are on the crystal's structure and ground state.", "The magnetic order is undecided, since the lowest states are too close to rank with confidence.", "The electrons with a U may settle in several states, and this is the lowest that a search found in this cell.", "Where a spin is spread over several atoms, as here, the gap in r²SCAN+U was mostly from a tenth to nearly all of HSE06's in our tests."]}, "run_times": {"this_property": ["r²SCAN+U single point with electric field gradients (70 atoms, 48 k-points, spin-polarised): 3.9 min on 16 vCPUs (AMD EPYC).", "r²SCAN+U single point (70 atoms, 48 k-points, spin-polarised): 3.9 min on 16 vCPUs (AMD EPYC).", "Together these used 2.1 vCPU-hours."]}}